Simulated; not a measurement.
{"formula": "PaSbSe4", "space_group": "C2/m", "property": "one free layer's structure and bands, and the energy to peel it off the crystal", "method": {"name": "r²SCAN+rVV10, with HSE06 for the gap that is marked so", "program": "dft", "known_error": "In our tests its exfoliation energies lay within the wide scatter of measurements for three crystals and 35% under the one measurement for a fourth, the gaps of 11 monolayers were on average a fifth narrower than tunnelling spectra give on a substrate (which itself narrows them), and the ionisation energies of three dichalcogenides were within 0.15 eV of the usual values on a substrate, so that with the narrow gaps their affinities came out 0.4 to 0.6 eV too large, while wide-gap BN's ionisation energy was 1.5 eV too small. Those tests were all without HSE06."}, "notes": ["X lies along the layer's a, and Y along its b.", "The layer's other figures leave out spin–orbit coupling.", "The shortest contact between the crystal's layers is Se–Se.", "The layer was relaxed with about 14 Å of vacuum between its images, keeping its symmetry, and wasn't tested for distortions or unstable vibrations. Its cell is converged to about 0.3% by its stress, with any steps made between relaxations in fixed cells.", "The space group and the ground state are the bulk crystal's, as are the sizes of the errors in the later notes, though their warnings about the method hold for the layer too.", "The remaining notes are on the crystal's structure and ground state.", "Few compounds of Pa have been made, so a missing competing phase is likelier than usual.", "Without spin–orbit coupling, a narrow gap in r²SCAN+rVV10 of a compound of Sb, Te, Hg or Tl can be too wide as well as too narrow.", "With spin–orbit coupling a gap in r²SCAN+rVV10 is usually too narrow, so it needn't be nearer the real one than the gap without."], "caution": "Some of these results are doubtful; see the notes after them.", "values": {"exfoliation_energy_meV_per_Å2": 16.1, "exfoliation_energy_meV_per_atom": 78, "layer_band_gap_eV": 1.12, "layer_gap_is_direct": false, "layer_least_direct_gap_eV": 1.23, "layer_valence_top_at": "Y", "layer_conduction_bottom_at": "S", "layer_band_gap_hse06_eV": 1.74, "layer_band_gap_with_spin_orbit_eV": 0.96, "layer_ionisation_energy_eV": 6.0, "layer_electron_affinity_eV": 4.88, "layer_magnetic_order": "none", "layer_thickness_between_outermost_nuclei_Å": 3.05, "layer_strain_when_freed_percent": 0.0, "layer_spacing_in_the_crystal_Å": 6.09, "shortest_contact_between_layers_Å": 3.81}, "structure": {"free_layer": {"layer_group_in_its_standard_setting": "p2/m11", "cell": {"a": 4.125, "b": 7.1, "gamma": 90.0}, "columns": ["element", "x", "y", "height_Å"], "atoms": [["Pa", 0.0, 0.0, 0.0], ["Sb", 0.5, 0.5, 0.0], ["Se", 0.0, 0.3202, -1.527], ["Se", 0.5, 0.8399, -1.526], ["Se", 0.5, 0.1601, 1.526], ["Se", 0.0, 0.6798, 1.527]], "relaxed_in": "r²SCAN+rVV10"}, "bulk_crystal": {"cell": {"a": 14.096, "b": 4.125, "c": 7.1, "beta": 120.16}, "sites": [["Pa", "2a", 0, 0, 0], ["Sb", "2d", 0, 0.5, 0.5], ["Se", "4i", 0.1255, 0, 0.805], ["Se", "4i", 0.3747, 0, 0.7155]], "relaxed_in": "r²SCAN+rVV10", "starting_structure": "a calculated one from the Alexandria database"}}, "ground_state": {"method": "r²SCAN+rVV10", "program": "dft", "energy_above_hull_meV_per_atom": 19, "magnetic_order": "none"}, "notes_on_the_results": {"notes": ["Where the edges lie is less sure than the gap, since other valleys may come close.", "In HSE06, by the DFT code, at the same positions and without spin–orbit coupling, the layer's gap is 1.74 eV, indirect by 0.17 eV. The crystal's gap in HSE06 is 1.52 eV.", "In the DFT code's r²SCAN+rVV10, the layer's gap is 0.96 eV with spin–orbit coupling and 1.11 eV without."]}, "run_times": {"this_property": ["r²SCAN+rVV10 single point, 10 runs (6 atoms): from 15 s to 29 s (both of those: 240 k-points) on 4 vCPUs, summing to 3.6 min.", "r²SCAN+rVV10 single point (6 atoms, 240 k-points): 6 s on 16 vCPUs (AMD EPYC).", "r²SCAN+rVV10 relaxation in a fixed cell, 3 runs (6 atoms, 40 k-points, cell with vacuum): from 7 s (5 steps) to 11 s (4 steps) on 16 vCPUs (AMD EPYC), summing to 29 s.", "r²SCAN+rVV10 single point with band energies, 3 runs (6 atoms, cell with vacuum): from 7 s (24 k-points, bands at 47 k-points) to 9 s (24 k-points, bands at 51 k-points) on 16 vCPUs (AMD EPYC), summing to 24 s.", "r²SCAN+rVV10 single point with band energies, 2 runs (6 atoms, cell with vacuum): 24 s (24 k-points, bands at 15 k-points) and 24 s (18 k-points, bands at 37 k-points) on 4 vCPUs.", "HSE06 single point with band energies (6 atoms, 30 k-points, bands at 8 k-points): 1.8 min on 32 vCPUs (AMD EPYC).", "HSE06 single point with band energies (6 atoms, 108 k-points, bands at 6 k-points): 2.2 min on 16 vCPUs (AMD EPYC).", "r²SCAN+rVV10+SOC single point with band energies, 2 runs (6 atoms, 18 k-points): 9 s (bands at 12 k-points) and 15 s (with a search for the band edges over many further k-points) on 16 vCPUs (AMD EPYC).", "Together these used 2.2 vCPU-hours."]}}